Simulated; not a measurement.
{"formula": "MgCr2Ge4O12", "space_group": "C2", "property": "band gap and magnetic moments under pressure", "method": {"name": "r²SCAN+U (U = 1 eV on Cr), from cells of slightly less and more volume with the shape and atoms relaxed, at 0 K", "program": "dft", "known_error": "In our tests of r²SCAN on nine mostly stiff crystals without moments, the gap's dE/d ln V was on average 1.0 eV from the measured one and its dE/dP 7 meV per GPa, though a soft crystal's error per GPa can be many times that, and those tests say nothing of a magnet's slopes."}, "notes": ["The remaining notes are on the crystal's structure and ground state.", "In our tests on oxides, the gap in r²SCAN with a U missed measured ones by 0.5 eV on average, and was about as often too wide as too narrow.", "r²SCAN+U can choose the wrong magnetic order, or give one to a crystal that really has none."], "caution": "Some of these results are doubtful; see the notes after them.", "structure": {"cell": {"a": 10.26, "b": 8.688, "c": 5.431, "beta": 112.46}, "sites": [["Mg", "2a", 0, -0.0005, 0], ["Cr", "2a", 0, 0.6341, 0], ["Cr", "2b", 0, 0.8098, 0.5], ["Ge", "4c", 0.2046, 0.3208, 0.985], ["Ge", "4c", 0.2143, 0.1266, 0.5056], ["O", "4c", 0.1028, 0.6445, 0.3939], ["O", "4c", 0.1076, 0.8158, 0.8995], ["O", "4c", 0.1187, 0.9572, 0.4131], ["O", "4c", 0.139, 0.2563, 0.6584], ["O", "4c", 0.1444, 0.1851, 0.1588], ["O", "4c", 0.1578, 0.5057, 0.0254]], "relaxed_in": "r²SCAN+U (U = 1 eV on Cr)", "starting_structure": "a calculated one from the Materials Project"}, "values": {"gap_slope_with_pressure_meV_per_GPa": null, "gap_slope_with_log_volume_eV": null, "least_direct_gap_slope_with_log_volume_eV": null, "log_moment_slope_with_log_volume": 0.1, "hydrostatic_bulk_modulus_GPa": 116}, "ground_state": {"method": "r²SCAN+U", "program": "dft", "energy_above_hull_meV_per_atom": 59, "band_gap_eV": 2.82, "magnetic_order": "ferromagnetic", "kind_of_order_is_decided_in_this_method": false}, "notes_on_the_results": {"notes": ["With 2% less and more volume (steps of 0.02 in ln V), and the shape and atoms relaxed, in the same magnetic order, the pressure changes by +2.36 and −2.29 GPa, which is a bulk modulus of 116 GPa. Each 1% of volume changes a by 0.02%, b by 0.47% and c by 0.41%, and the angles too.", "The r²SCAN+U gap changes by +19 meV when squeezed and by −34 meV when stretched. Those make no single slope. The squeezed side alone gives a dE/d ln V of −0.97 eV and the stretched side −1.72, and neither counts as a result.", "The least direct gap changes by +26 meV when squeezed and by −40 meV when stretched. Those make no single slope. The squeezed side alone gives a dE/d ln V of −1.31 eV and the stretched side −1.98, and neither counts as a result.", "The integral of the spin density's size, which is 0.33 μB per atom, changes by −0.20% when squeezed and by +0.22% when stretched, so d ln m/d ln V is 0.10. The net moment doesn't change.", "The remaining notes are on the crystal's structure and ground state.", "The magnetic order is undecided, since the lowest states are too close to rank with confidence.", "The gap depends on the order: in r²SCAN+U and on the same k-points, another state, with opposed spins and no net moment, has a gap that is 0.12 eV wider."]}, "run_times": {"this_property": ["r²SCAN+U relaxation in a fixed cell, 7 runs (19 atoms, 175 k-points, spin-polarised): from 40 s (3 steps) to 2.2 min (5 steps) on 16 vCPUs (AMD EPYC), summing to 8.8 min.", "r²SCAN+U single point with band energies, 3 runs (19 atoms, 175 k-points, spin-polarised): from 33 s (bands at 53 k-points) to 35 s (bands at 61 k-points) on 16 vCPUs (AMD EPYC), summing to 1.7 min.", "Together these used 2.8 vCPU-hours."]}}